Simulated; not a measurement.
{"formula": "SrLaFeSnO6", "space_group": "Pc", "property": "Bader charges", "method": {"name": "r²SCAN+U (U = 2.5 eV on Fe), with Bader's analysis of the density", "program": "our DFT code", "known_error": "In our tests on over 100 crystals, our DFT code's and VASP's mean charges of an element differed by 0.01 e in the median, and by about 0.3 e at most, in perchlorates, where our DFT code's match a calculation with all the electrons."}, "notes": ["A Bader charge is not an oxidation state: in a salt it's usually smaller, and in an alloy it also counts how the atoms share the space.", "Our own script averages the atoms' charges, and gives any maximum of the density on a bond between two like atoms of a non-metal or metalloid to those atoms.", "The values leave out spin–orbit coupling.", "The remaining notes are on the crystal's structure and ground state.", "In our tests on oxides, the gap in r²SCAN with a U missed measured ones by 0.5 eV on average, and was about as often too wide as too narrow.", "r²SCAN+U can choose the wrong magnetic order, or give one to a crystal that really has none."], "structure": {"cell": {"a": 5.644, "b": 5.68, "c": 9.771, "beta": 125.16}, "sites": [["Sr", "2a", 0, 0.2231, 0], ["La", "2a", 0.4846, 0.2874, 0.4993], ["Fe", "2a", 0.2445, 0.2481, 0.7504], ["Sn", "2a", 0.7441, 0.2466, 0.2498], ["O", "2a", 0.0064, 0.4708, 0.7877], ["O", "2a", 0.0783, 0.0371, 0.292], ["O", "2a", 0.4264, 0.4731, 0.2117], ["O", "2a", 0.4906, 0.0421, 0.7078], ["O", "2a", 0.5586, 0.2707, 0.9974], ["O", "2a", 0.9128, 0.236, 0.5016]], "relaxed_in": "r²SCAN+U (U = 2.5 eV on Fe)", "starting_structure": "a calculated one from the Materials Project"}, "values": {"mean_charges_e": {"Sr": 1.62, "La": 2.16, "Fe": 1.94, "Sn": 2.53, "O": -1.37}, "mean_basin_volumes_Å3": {"Sr": 15.7, "La": 17.9, "Fe": 7.5, "Sn": 9.5, "O": 12.9}}, "ground_state": {"method": "r²SCAN+U", "program": "our DFT code", "energy_above_hull_meV_per_atom": 24, "magnetic_order": "antiferromagnetic"}, "run_times": {"this_property": ["Our DFT code, r²SCAN+U single point with Bader charges (40 atoms, 96 k-points, spin-polarised): 1.8 min on 16 vCPUs (AMD EPYC)."]}}